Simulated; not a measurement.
{"formula": "Rh", "space_group": "Fm-3m", "property": "the elastic constants, and the bulk, shear and Young's moduli", "method": {"name": "small strains, starting from the crystal as relaxed in MS2", "program": "VASP 6.6.1", "run_in": "MS2", "as_run": ["VASP strained the relaxed crystal, in MS2."], "in_general": "The cell is strained slightly along each independent direction, its atoms are relaxed, and the elastic constants are read from the stresses, in the ground state's own method and magnetic order. The moduli are Hill's means for a dense polycrystal at 0 K. They say how a perfect crystal gives at first, and nothing of when it yields or breaks. Our DFT code, VASP or ABINIT gives the forces and stresses, and our own scripts fit the constants to them. Outside our DFT code they also relax the atoms, and they correct VASP's stress for its cutoff."}, "notes": ["VASP strained the relaxed crystal, in MS2."], "values": {"bulk_modulus_in_GPa": 297, "shear_modulus_in_GPa": 175, "Young's_modulus_in_GPa": 439}, "structure": {"cell": {"a": 3.784}, "sites": [["Rh", "4a", 0, 0, 0]], "relaxed_in": "MS2", "starting_structure": "a measured one from the Crystallography Open Database"}, "notes_on_the_results": {"notes": ["Elastic constants in GPa (atoms relaxed under strains of about 2%): C₁₁ = 474, C₁₂ = 208, C₄₄ = 210.", "A polycrystal, by Hill's mean: bulk modulus 297 GPa, shear modulus 175 GPa, Young's modulus 439 GPa, Poisson's ratio 0.25."]}, "run_times": {"this_calculation": ["The learned potential PET-OMat, finite-difference Hessian to precondition DFT's relaxation, 2 runs (1 atom): 1 s each on 4 vCPUs (AMD EPYC).", "VASP, MS2 relaxation in a fixed cell for the elastic constants, 2 runs (1 atom, 30×30×30 k-mesh, 1 step): 2.7 to 2.8 min each on 16 vCPUs (AMD EPYC).", "Together these used 87 vCPU-minutes."]}}